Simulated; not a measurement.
{"formula": "AgTaWO6", "space_group": "P-31c", "property": "orbital make-up of the electronic states", "method": {"name": "r²SCAN, with Löwdin's projections of the states", "program": "our DFT code", "known_error": "In our tests on 61 crystals, our DFT code and VASP agreed within 0.05 eV on a centre and 1 point on a share nine times in ten, but another choice of orbitals often changes a share by 10 to 60% of itself, and typically moves a centre by 0.1 eV, or by 0.3 for an early metal's d and 0.7 for a metal's p."}, "notes": ["Our DFT code projects the states on free atoms' orbitals, made orthogonal by Löwdin's method, and our own script averages over energy, so counts and shares are approximate.", "A shell's centre is the mean energy of the middle 80% of its filled states, over all its element's atoms, and its marks are the means around their 10% and 90% points. Its count includes its share of the bonds, so a formally empty shell has one too.", "What a shell has below the lowest energy that is counted, as in the 2s bands of N, O and F, is left out, so its count can be short.", "Energies are from the valence-band top, and states are counted down to −12 eV. A shell may have gaps between its marks, so its centre is a mean and needn't be a level. Weight in a distant band can pull a mark far out, and the centre too.", "The shares of the highest filled and the lowest empty state are means over any states that are degenerate with them. Those within 0.3 eV can differ, since a flatter band nearby can outweigh that state.", "The rest of the states lies in shells that aren't named, such as most elements' outer s, or in no orbital, as between the atoms. Most metals' empty p shells aren't projected on, so their neighbours' counts and shares take in part of that weight.", "These states are calculated without spin–orbit coupling, which would split Ta 5d and W 5d.", "The remaining notes are on the crystal's structure and ground state.", "r²SCAN puts Cu's and Ag's filled d levels too high, so such a compound's gap is typically 0.8 to 1.5 eV too narrow, and can close."], "structure": {"cell": {"a": 5.239, "c": 10.028}, "sites": [["Ag", "2b", 0, 0, 0], ["Ta", "2c", "1/3", "2/3", 0.25], ["W", "2d", "2/3", "1/3", 0.25], ["O", "12i", 0.0089, 0.3867, 0.6428]], "relaxed_in": "r²SCAN", "starting_structure": "a calculated one from the Alexandria database"}, "values": {"filled_shells": {"Ag 4d": {"electrons_per_atom": 9.9, "centre_eV": -1.31, "lower_mark_eV": -3.1, "upper_mark_eV": -0.4}, "Ta 5d": {"electrons_per_atom": 2.3, "centre_eV": -5.27, "lower_mark_eV": -6.6, "upper_mark_eV": -2.7}, "W 5d": {"electrons_per_atom": 3.0, "centre_eV": -5.8, "lower_mark_eV": -6.7, "upper_mark_eV": -3.0}, "O 2p": {"electrons_per_atom": 4.8, "centre_eV": -3.95, "lower_mark_eV": -6.3, "upper_mark_eV": -2.1}}, "shares_within_0.3_eV_of_the_valence_band_top_percent": {"Ag 4d": 63, "O 2p": 32, "W 5d": 1, "Ta 5d": 1, "the rest": 3}, "shares_within_0.3_eV_of_the_conduction_band_bottom_percent": {"W 5d": 61, "O 2p": 18, "Ta 5d": 13, "the rest": 8}, "shares_of_the_highest_filled_state_percent": {"Ag 4d": 58, "O 2p": 38, "Ta 5d": 1, "W 5d": 1, "the rest": 2}, "shares_of_the_lowest_empty_state_percent": {"W 5d": 68, "Ta 5d": 12, "O 2p": 9, "the rest": 11}}, "ground_state": {"method": "r²SCAN", "program": "our DFT code", "energy_above_hull_meV_per_atom": 73, "magnetic_order": "none"}, "run_times": {"this_property": ["Our DFT code, r²SCAN single point with density of states (18 atoms, 108 k-points, 864-point k-mesh for the density of states): 19 s on 16 vCPUs (AMD EPYC)."]}}